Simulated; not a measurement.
{"step": "CNH2* → CNH* + H*", "face": "PtSi(011)", "about": "Part of a network of reactions for the thermal atomic layer deposition of PtSi on itself. The slab was cut from the crystal at rev-vdW-DF2's lattice (a = 5.657, b = 3.626, c = 5.967 Å), and is 8.2 Å thick, with its lowest 50% of atoms held and Si outermost. In rev-vdW-DF2 it had the lowest surface energy of 37 endings of 9 low-index faces that aren't polar, each in its smallest cell, at chemical potentials midway between those of the film's equilibria with its two neighbouring solids. In rev-vdW-DF2's tests of this slab with Cl, CO and an adatom, a finer k-mesh than the energies' moved an energy of adsorption by up to 0.02 eV (1.4%), and more held layers by 0.11 eV (9.7%), where the percentages are of those energies' mean size.", "method": "Plane-wave PAW DFT in our DFT code. rev-vdW-DF2 made the structures and vibrations, from starts that learned potentials proposed, and r²SCAN+rVV10, optB88-vdW and RPBE are single points on those structures. optB88-vdW is close kin to rev-vdW-DF2, so their agreement shows little, and RPBE has no dispersion, so it binds large fragments too weakly. A star marks what is adsorbed. Each fragment is alone in its cell on a clean face, where a film that grows is crowded and rough. Energies are electronic, with no zero-point energy unless they say so. The slab is Pt48Si48, with its lowest 48 atoms held, in a cell of 1.58 nm² by 25 Å, with a dipole correction. Its k-mesh is 2×2 shifted for structures and 2×2 shifted for energies, which are extrapolated from a Gaussian smearing of 0.2 eV. Each energy had a search for lower electronic states. rev-vdW-DF2's also tested for a magnet, and the other methods have spin only where it found one. Wavenumbers are with the slab held still, so by the reduced mass the stretch of a bond to one of its atoms is too low, by up to about half where that atom is much the lighter. Reactants and products are each at their lowest found, and apart, from runs that aren't among those timed here. Atoms count as bonded within 1.22 times the sum of their covalent radii plus 0.1 Å, and hollows of different stacking aren't told apart.", "search": "The learned potential PET-MAD began 18 scans and 40 guesses with the bonds half made, and refined the lowest, which it also tried at 24 other places. Another learned potential climbed from 32 copies of the lowest tops. DFT tried 3 of the lowest paths, and a lower one may exist. Moves between sites and conformers are taken to be faster than the step. One calculator jumped between all these structures, which is the likely cause of any warning on its trajectory's energy.", "known_errors": ["Against 15 barriers of small molecules on Ru, Rh, Ir and NiAl, derived from measurements (three are those of functionals that match molecular beams, one of them RPBE), the mean absolute error was 0.41 eV (46% of the mean size) in rev-vdW-DF2, 0.50 (55%) in r²SCAN+rVV10, 0.35 (39%) in optB88-vdW and 0.16 (18%) in RPBE. On average rev-vdW-DF2 put the 7 from the gas 0.56 eV (77%) too low, the 5 splittings on the surface 0.29 eV (31%) too low and the 3 recombinations 0.28 eV (22%) too high. In rev-vdW-DF2, 29 differences between them of over 0.2 eV (0.87 on average) were 58% off, and 86% had the right sign. So rev-vdW-DF2 missed our pass mark (0.2 eV and 25%, with differences under 50% off and 85% right in sign). RPBE met it. Trends between faces are barely tested. No measured case had a halogen, a precursor or a large ligand, or was on Mo or a silicide.", "A random 162 steps were searched again on PET-MAD alone, about three times as hard and from another seed. In rev-vdW-DF2 its top was over 0.1 eV lower (about 14% of a typical barrier) in 24, and that much higher in 11. Only 10 of the lower ones were converged saddles that lead to the products, and those were at most 0.5 eV lower.", "As a test of the program alone, VASP made r²SCAN+rVV10 single points on the same structures for 1099 steps of smaller fragments without spin. Its barriers differed from our DFT code's by a mean 0.004 eV (0.6% of their mean size), and by at most 0.03."], "outcome": "The top is a saddle that was converged on DFT's forces, with a negative curvature along its mode. DFT relaxations from its two sides gave the structures before and after it. Those could stop at 0.05 eV/Å, so either may be a shelf and no true minimum.", "top_above_the_reactants_eV": {"rev-vdW-DF2": 0.96, "r²SCAN+rVV10": 1.01, "optB88-vdW": 0.99, "RPBE": 0.89, "range": "0.12 eV, 12% of their mean size (0.05 eV without RPBE)"}, "reaction_energy_eV": {"rev-vdW-DF2": 0.05, "r²SCAN+rVV10": -0.01, "optB88-vdW": 0.03, "RPBE": -0.08, "range": "0.13 eV, of values near zero (0.06 eV without RPBE)", "signs": "differ, but only by RPBE's"}, "rates": {"about": "By transition-state theory, at kT/h over the highest in free energy of the top and the two sides, with no tunnelling, diffusion or count of equivalent paths. Where two fragments meet, a constant is per site, and is to be multiplied by both coverages. The adsorbate's atoms vibrate harmonically on a rigid slab, with imaginary modes and those under 50 cm⁻¹ raised to that, which understates the entropy of what is loosely bound.", "°C": [200, 300, 400], "forward": {"rev-vdW-DF2_zero_point_change_to_the_top_eV": -0.22, "rev-vdW-DF2_prefactor_over_the_top_at_300_°C_per_s": "1.0e+13", "log10_rate_constant_per_s": {"rev-vdW-DF2": [5.0, 6.5, 7.5], "r²SCAN+rVV10": [4.5, 6.1, 7.2], "optB88-vdW": [4.8, 6.3, 7.4], "RPBE": [5.8, 7.1, 8.1], "range": [1.3, 1.0, 0.9], "range_without_RPBE": [0.5, 0.4, 0.3]}}, "backward": {"rev-vdW-DF2_zero_point_change_to_the_top_eV": -0.03, "rev-vdW-DF2_prefactor_over_the_top_at_300_°C_per_s": "7.1e+11", "log10_rate_constant_per_s": {"rev-vdW-DF2": [2.5, 4.1, 5.2], "r²SCAN+rVV10": [1.3, 3.1, 4.4], "optB88-vdW": [2.0, 3.7, 4.9], "RPBE": [1.8, 3.5, 4.8], "range": [1.2, 1.0, 0.8], "range_without_RPBE": [1.2, 1.0, 0.8]}}}, "in_rev-vdW-DF2": {"apart": {"CNH2*": "C to 2 Si", "CNH*": "C to 1 Si", "H*": "H to 1 Si"}, "along_the_path": {"before": {"eV_against_the_top_on_the_structures_mesh": -0.21, "parting_N2–H4_Å": 1.06, "bonded": "C to 1 Si"}, "top": {"eV_against_the_top_on_the_structures_mesh": 0.0, "parting_N2–H4_Å": 1.38, "bonded": "C to 1 Si; H to 1 Si"}, "after": {"eV_against_the_top_on_the_structures_mesh": -0.9, "parting_N2–H4_Å": 4.14, "bonded": "C to 1 Si; H to 1 Si"}}, "at_the_top": {"bonds_to_the_slab_Å": {"C1–Si(s)": [1.88], "H4–Si(s)": [1.76]}, "own_bonds_Å": {"C1–N2": 1.24, "N2–H3": 1.02}, "bader_charge_e": -0.65, "bader_charges_e": {"C1": 0.1, "N2": -1.17, "H3": 0.43, "H4": -0.02}, "work_function_eV": {"clean": 5.07, "with_it": 4.56}, "largest_move_of_a_slab_atom_Å": 0.11, "wavenumbers_cm-1": "1037i 84 202 291 408 438 461 837 996 1278 1682 3401", "structure_Å": "C1 0.00 0.00 1.71; N2 -0.83 -0.74 2.26; H3 -0.98 -0.86 3.26; H4 -1.71 -1.51 1.52; Si(s) 0.25 0.38 -0.11; Si(s) -2.18 -2.14 -0.05"}}, "doubts": ["Some of these results are doubtful; see the notes after them."], "notes_on_the_results": {"doubts": ["CNH2* moves an atom of the slab by 0.92 Å, so it doesn't simply lie on the face as that was cut."]}, "run_times": ["a search for a fragment's poses with the learned potential PET-MAD (100 atoms): 154 s on 16 vCPUs (AMD EPYC).", "a search for a step's saddles with the learned potential PET-MAD (100 atoms): 1,009 s on 16 vCPUs (Intel Xeon).", "rev-vdW-DF2 search for a saddle and its ends in our DFT code, with the learned potential PET-MAD choosing the steps, 2 runs (100 atoms): 1,248 to 1,274 s each on 16 vCPUs (Intel Xeon).", "rev-vdW-DF2 relaxation of a slab in our DFT code (96 atoms): 43 s on 16 vCPUs (AMD EPYC).", "rev-vdW-DF2 single point on a slab in our DFT code, with a search for lower electronic states, 3 runs (96 to 100 atoms): 25 to 295 s each on 16 vCPUs (AMD EPYC).", "r²SCAN+rVV10 single point on a slab in our DFT code, with a search for lower electronic states, 2 runs (96 to 100 atoms): 137 to 757 s each on 16 vCPUs (AMD EPYC, Intel Xeon).", "optB88-vdW single point on a slab in our DFT code, with a search for lower electronic states, 2 runs (96 to 100 atoms): 42 to 50 s each on 16 vCPUs (AMD EPYC).", "RPBE single point on a slab in our DFT code, with a search for lower electronic states, 2 runs (96 to 100 atoms): 25 to 31 s each on 16 vCPUs (AMD EPYC).", "searches for saddles and their ends with a learned potential, and not DFT (100 atoms): 17 s on one shared H100.", "rev-vdW-DF2 force constants of an adsorbate by finite differences in our DFT code (100 atoms): 492 s on 16 vCPUs (AMD EPYC)."]}